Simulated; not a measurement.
{"formula": "Mg2SiO4", "space_group": "Fd-3m", "property": "effective masses", "method": {"name": "r²SCAN without spin–orbit coupling or phonons, as the bare bands' conductivity masses, averaged over each edge's carriers at 300 K", "program": "The DFT code and BoltzTraP2 26.3.1"}, "notes": ["The distance to the next band is the least at one k-point, among the states within 0.1 eV of the edge.", "Coordinates of k are in the reciprocal axes of the conventional cell.", "The remaining notes are on the crystal's structure and ground state.", "A real form can lie above another if it is made at high pressure or temperature. DFT can also misrank two forms, as r²SCAN puts rutile above anatase, and hcp Co above bcc.", "The gap in r²SCAN is typically 20 to 30% too narrow, by our tests."], "caution": "Some of these results are doubtful; see the notes after them.", "values": {"electron_mass_mₑ": 0.41, "electron_density_of_states_mass_mₑ": 0.4, "effective_density_of_conduction_states_at_300_K_per_cm3": 6.5e+18, "conduction_bottom_at": "Γ", "distance_to_the_next_conduction_band_eV": 1.89, "hole_mass_mₑ": 4.2, "hole_density_of_states_mass_mₑ": 23, "effective_density_of_valence_states_at_300_K_per_cm3": 2.7e+21, "valence_top_at": "near k = (0.26, 0.26, 0)", "distance_to_the_next_valence_band_eV": 0.0}, "structure": {"origin_choice": 2, "cell": {"a": 8.061}, "sites": [["Mg", "16c", 0, 0, 0], ["Si", "8b", 0.375, 0.375, 0.375], ["O", "32e", 0.2558, 0.2558, 0.2558]], "relaxed_in": "r²SCAN", "starting_structure": "a calculated one from the Materials Project"}, "ground_state": {"method": "r²SCAN", "program": "dft", "energy_above_hull_meV_per_atom": 55, "magnetic_order": "none"}, "notes_on_the_results": {"notes": ["The valence band comes within 0.02 eV of its top at Γ too.", "The remaining notes are on the crystal's structure and ground state.", "The crystal lies 55 meV per atom above another structure of this formula, a measured one (COD 9014297) in space group Pnma."], "on_the_method": {"known_error": "We have no test on bands as narrow as its holes', whose masses depend strongly on the functional, and whose real carriers often hop as small polarons, while in our tests the electrons' masses of 12 semiconductors were 8% off HSE06's."}}, "run_times": {"this_property": ["r²SCAN single point with band energies, 4 runs (14 atoms, 4×4×4 k-mesh): from 2 s (bands at 1 k-point) to 7 s (bands at 22 k-points) on 4 vCPUs (AMD EPYC), summing to 19 s.", "r²SCAN single point with band energies, 3 runs (14 atoms, 4×4×4 k-mesh): from 5 s (bands at 248 k-points) to 6 s (bands at 320 k-points) on 16 vCPUs (AMD EPYC), summing to 17 s.", "BoltzTraP2, band interpolation and Boltzmann transport (14 atoms, 9 bands, 388 irreducible k-points): 17 s on 4 vCPUs (AMD EPYC).", "Together these used 6.9 vCPU-minutes."]}}